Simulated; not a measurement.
{"formula": "Cs2SnBr5F", "space_group": "I4mm", "property": "spin–orbit splittings at the band edges", "method": {"name": "r²SCAN with spin–orbit coupling", "program": "dft", "known_error": "In our tests on 11 semiconductors with no atom heavier than tellurium, r²SCAN's split-off energies were typically 5% under the measured ones (in Carrier and Wei, arXiv:cond-mat/0403409), while its gaps are usually too narrow, and its spin splittings have had only one test against measurement (Sakano et al., arXiv:1205.3005)."}, "notes": ["The bands, and so the gap, were made self-consistent with spin–orbit coupling, with no atom moved.", "The remaining notes are on the crystal's structure and ground state.", "The gap of a halide in r²SCAN+rVV10 is typically 25 to 35% too narrow, by our tests."], "caution": "Some of these results are doubtful; see the notes after them.", "structure": {"cell": {"a": 7.557, "c": 10.624}, "sites": [["Cs", "4b", 0, 0.5, 0], ["Sn", "2a", 0, 0, 0.2497], ["Br", "2a", 0, 0, 0.0033], ["Br", "8c", 0.2449, 0.2449, 0.252], ["F", "2a", 0, 0, 0.4355]], "relaxed_in": "r²SCAN+rVV10", "starting_structure": "a calculated one from the Alexandria database"}, "values": {"r²SCAN_gap_without_the_coupling_eV": 2.13, "r²SCAN_gap_with_the_coupling_eV": 2.09, "valence_top_at": "Γ", "conduction_bottom_at": "Γ", "valence_spin_splitting_meV": 0, "valence_spin_splitting_coefficient_α_eV_Å": "under 0.05", "conduction_spin_splitting_meV": 0, "conduction_spin_splitting_coefficient_α_eV_Å": "under 0.05"}, "ground_state": {"method": "r²SCAN+rVV10", "program": "dft", "energy_above_hull_meV_per_atom": 31, "magnetic_order": "none"}, "notes_on_the_results": {"notes": ["Without the coupling, the valence edge at Γ has three levels within 189 meV. With it, the second pair of levels there lies 118 meV lower than the first, and the third 329 meV lower. The closest fit to one threefold level has a split-off energy of 235 meV. That doesn't count as a value, since without the coupling another level lies only 263 meV beyond them, and may be among those pairs.", "Without the coupling, the conduction edge isn't a threefold level that lies clear of the other bands, so it gets no split-off energy.", "Spins at the valence edge: the band's two branches lie within 1 meV of each other. Near Γ they have no splitting that is linear in k, or one with a coefficient under 0.05 eV Å. The fit gives about 0.026, which is too small to be resolved here.", "Spins at the conduction edge: the band's two branches lie within 1 meV of each other. Near Γ they have no splitting that is linear in k, or one with a coefficient under 0.05 eV Å. The fit gives about 0.048, which is too small to be resolved here."]}, "run_times": {"this_property": ["r²SCAN single point, 2 runs (9 atoms): 10 s (3×3×3 k-mesh) and 18 s (5×5×5 k-mesh) on 4 vCPUs (Intel Xeon).", "r²SCAN single point with band energies, 2 runs (9 atoms, 3×3×3 k-mesh): 10 s (bands at 3 k-points) and 24 s (bands at 37 k-points) on 4 vCPUs (Intel Xeon).", "r²SCAN+SOC single point with band energies (9 atoms, 3×3×3 k-mesh, with a search for the band edges over many further k-points): 11 s on 16 vCPUs (AMD EPYC).", "Together these used 7.1 vCPU-minutes."]}}